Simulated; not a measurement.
{"step": "SiClN(CH3)2* → N(CH3)2* + SiCl*", "face": "tetragonal MoSi₂(112)", "about": "Part of a network of reactions for the thermal atomic layer deposition of MoSi2 on itself. The slab was cut from the crystal at rev-vdW-DF2's lattice (a = 3.215, c = 7.867 Å), and is 8.3 Å thick, with its lowest 57% of atoms held and Si outermost. In rev-vdW-DF2 it had the lowest surface energy of 19 endings of 9 low-index faces that aren't polar, each in its smallest cell, at chemical potentials midway between those of the film's equilibria with its two neighbouring solids. In rev-vdW-DF2's tests of this slab with Cl, CO and an adatom, a finer k-mesh than the energies' moved an energy of adsorption by up to 0.02 eV (1.8%), a wider cell (where the site was the same) by 0.03 eV (2.3%), and more held layers by 0.09 eV (7.4%), where the percentages are of those energies' mean size. Its outer atoms shift off their symmetric places, in patterns that lie within 0.02 eV a cell of one another. The film is taken to be this form of the crystal, though it may grow in another, or be amorphous.", "method": "Plane-wave PAW DFT in our DFT code. rev-vdW-DF2 made the structures and vibrations, from starts that learned potentials proposed, and r²SCAN+rVV10, optB88-vdW and RPBE are single points on those structures. optB88-vdW is close kin to rev-vdW-DF2, so their agreement shows little, and RPBE has no dispersion, so it binds large fragments too weakly. A star marks what is adsorbed. Each fragment is alone in its cell on a clean face, where a film that grows is crowded and rough. Energies are electronic, with no zero-point energy unless they say so. The slab is Mo24Si60, with its lowest 48 atoms held, in a cell of 1.24 nm² by 25 Å, with a dipole correction. Its k-mesh is 2×2 shifted for structures and 3×3 for energies, which are extrapolated from a Gaussian smearing of 0.2 eV. Each energy had a search for lower electronic states. rev-vdW-DF2's also tested for a magnet, and the other methods have spin only where it found one. Wavenumbers are with the slab held still, so by the reduced mass the stretch of a bond to one of its atoms is too low, by up to about half where that atom is much the lighter. Reactants and products are each at their lowest found, and apart, from runs that aren't among those timed here. Atoms count as bonded within 1.22 times the sum of their covalent radii plus 0.1 Å, and hollows of different stacking aren't told apart.", "search": "The learned potential PET-MAD began 18 scans and 40 guesses with the bonds half made, and refined the lowest, which it also tried at 24 other places. Another learned potential climbed from 32 copies of the lowest tops. DFT tried 2 of the lowest paths, and a lower one may exist. Moves between sites and conformers are taken to be faster than the step. One calculator jumped between all these structures, which is the likely cause of any warning on its trajectory's energy.", "known_errors": ["Against 15 barriers of small molecules on Ru, Rh, Ir and NiAl, derived from measurements (three are those of functionals that match molecular beams, one of them RPBE), the mean absolute error was 0.41 eV (46% of the mean size) in rev-vdW-DF2, 0.50 (55%) in r²SCAN+rVV10, 0.35 (39%) in optB88-vdW and 0.16 (18%) in RPBE. On average rev-vdW-DF2 put the 7 from the gas 0.56 eV (77%) too low, the 5 splittings on the surface 0.29 eV (31%) too low and the 3 recombinations 0.28 eV (22%) too high. In rev-vdW-DF2, 29 differences between them of over 0.2 eV (0.87 on average) were 58% off, and 86% had the right sign. So rev-vdW-DF2 missed our pass mark (0.2 eV and 25%, with differences under 50% off and 85% right in sign). RPBE met it. Trends between faces are barely tested. No measured case had a halogen, a precursor or a large ligand, or was on Mo or a silicide.", "A random 162 steps were searched again on PET-MAD alone, about three times as hard and from another seed. In rev-vdW-DF2 its top was over 0.1 eV lower (about 14% of a typical barrier) in 24, and that much higher in 11. Only 10 of the lower ones were converged saddles that lead to the products, and those were at most 0.5 eV lower.", "As a test of the program alone, VASP made r²SCAN+rVV10 single points on the same structures for 1099 steps of smaller fragments without spin. Its barriers differed from our DFT code's by a mean 0.004 eV (0.6% of their mean size), and by at most 0.03."], "outcome": "The top is a saddle that was converged on DFT's forces, with a negative curvature along its mode. DFT relaxations from its two sides gave the structures before and after it. Those could stop at 0.05 eV/Å, so either may be a shelf and no true minimum.", "top_above_the_reactants_eV": {"rev-vdW-DF2": 0.16, "r²SCAN+rVV10": 0.22, "optB88-vdW": 0.22, "RPBE": 0.11, "range": "0.11 eV, 62% of their mean size (0.06 eV without RPBE)"}, "reaction_energy_eV": {"rev-vdW-DF2": 0.06, "r²SCAN+rVV10": 0.06, "optB88-vdW": 0.09, "RPBE": -0.23, "range": "0.32 eV, 291% of their mean size (0.03 eV without RPBE)", "signs": "differ, but only by RPBE's"}, "rates": {"about": "By transition-state theory, at kT/h over the highest in free energy of the top and the two sides, with no tunnelling, diffusion or count of equivalent paths. Where two fragments meet, a constant is per site, and is to be multiplied by both coverages. The adsorbate's atoms vibrate harmonically on a rigid slab, with imaginary modes and those under 50 cm⁻¹ raised to that, which understates the entropy of what is loosely bound.", "°C": [200, 300, 400], "forward": {"rev-vdW-DF2_zero_point_change_to_the_top_eV": -0.04, "rev-vdW-DF2_prefactor_over_the_top_at_300_°C_per_s": "7.5e+12", "log10_rate_constant_per_s": {"rev-vdW-DF2": [11.6, 11.8, 12.0], "r²SCAN+rVV10": [11.0, 11.3, 11.6], "optB88-vdW": [11.0, 11.3, 11.6], "RPBE": [12.1, 12.3, 12.4], "range": [1.1, 1.0, 0.8], "range_without_RPBE": [0.6, 0.5, 0.4]}}, "backward": {"rev-vdW-DF2_zero_point_change_to_the_top_eV": 0.01, "rev-vdW-DF2_prefactor_over_the_top_at_300_°C_per_s": "2.6e+11", "log10_rate_constant_per_s": {"rev-vdW-DF2": [10.3, 10.5, 10.6], "r²SCAN+rVV10": [9.7, 10.0, 10.2], "optB88-vdW": [10.0, 10.3, 10.4], "RPBE": [7.7, 8.3, 8.8], "range": [2.6, 2.2, 1.8], "range_without_RPBE": [0.6, 0.5, 0.4]}}}, "in_rev-vdW-DF2": {"apart": {"SiClN(CH3)2*": "N to 1 Si; Si to 1 Mo and 2 Si", "N(CH3)2*": "N to 1 Si", "SiCl*": "Si to 1 Mo and 4 Si"}, "along_the_path": {"before": {"eV_against_the_top_on_the_structures_mesh": -0.08, "parting_N5–Si10_Å": 2.01, "bonded": "N to 1 Si; Si to 1 Mo and 4 Si"}, "top": {"eV_against_the_top_on_the_structures_mesh": 0.0, "parting_N5–Si10_Å": 2.46, "bonded": "N to 1 Si; Si to 1 Mo and 4 Si"}, "after": {"eV_against_the_top_on_the_structures_mesh": -0.16, "parting_N5–Si10_Å": 3.36, "bonded": "N to 1 Si; Si to 2 Mo and 4 Si"}}, "at_the_top": {"bonds_to_the_slab_Å": {"N5–Si(s)": [1.79], "Si10–Si(s)": [2.47, 2.53, 2.57, 2.6], "Si10–Mo(s)": [2.65]}, "own_bonds_Å": {"C1–N5": 1.47, "N5–C6": 1.46, "Si10–Cl11": 2.12}, "bader_charge_e": -0.75, "bader_charges_e": {"C1": 0.31, "N5": -1.4, "C6": 0.31, "Si10": 0.65, "Cl11": -0.73}, "work_function_eV": {"clean": 4.58, "with_it": 4.24}, "d_band_centre_of_the_bonded_atoms_when_clean_eV": -0.28, "largest_move_of_a_slab_atom_Å": 0.53, "wavenumbers_cm-1": "58i 67 96 121 145 147 158 198 226 250 278 295 342 469 534 916 1029 1068 1119 1130 1226 1382 1406 1420 1430 1436 1450 2897 2905 2964 2971 3006 3012", "structure_Å": "C1 0.00 0.00 2.62; H2 -0.29 0.59 3.51; H3 0.50 -0.93 2.96; H4 0.71 0.59 2.03; N5 -1.19 -0.31 1.83; C6 -2.22 -0.98 2.62; H7 -2.51 -0.33 3.46; H8 -1.85 -1.94 3.03; H9 -3.10 -1.19 2.01; Si10 -1.83 1.70 0.55; Cl11 -2.14 2.58 2.46; Si(s) -0.97 -0.68 0.09; Si(s) -2.20 2.08 -1.86; Mo(s) 0.20 1.29 -1.10; Si(s) -3.78 0.41 -0.44; Si(s) -0.53 3.71 -0.47"}}, "doubts": ["Some of these results are doubtful; see the notes after them."], "notes_on_the_results": {"doubts": ["SiCl* moves distant atoms of the slab by up to 0.44 Å, so its energy may include a change of the face itself."]}, "run_times": ["a search for a fragment's poses with the learned potential PET-MAD (95 atoms): 948 s on 16 vCPUs (AMD EPYC).", "a search for a step's saddles with the learned potential PET-MAD (95 atoms): 1,250 s on 16 vCPUs (AMD EPYC).", "rev-vdW-DF2 search for a saddle and its ends in our DFT code, with the learned potential PET-MAD choosing the steps (95 atoms): 607 s on 16 vCPUs (AMD EPYC).", "rev-vdW-DF2 relaxation of a slab in our DFT code (84 atoms): 23 s on 16 vCPUs (AMD EPYC).", "rev-vdW-DF2 single point on a slab in our DFT code, with a search for lower electronic states, 3 runs (84 to 95 atoms): 16 to 361 s each on 16 vCPUs (AMD EPYC).", "r²SCAN+rVV10 single point on a slab in our DFT code, with a search for lower electronic states, 2 runs (84 to 95 atoms): 92 to 178 s each on 16 vCPUs (AMD EPYC).", "optB88-vdW single point on a slab in our DFT code, with a search for lower electronic states, 2 runs (84 to 95 atoms): 29 to 65 s each on 16 vCPUs (AMD EPYC).", "RPBE single point on a slab in our DFT code, with a search for lower electronic states, 2 runs (84 to 95 atoms): 41 to 45 s each on 16 vCPUs (AMD EPYC).", "searches for saddles and their ends with a learned potential, and not DFT (95 atoms): 33 s on one shared H100.", "rev-vdW-DF2 force constants of an adsorbate by finite differences in our DFT code, 2 runs (95 atoms): 574 to 600 s each on 16 vCPUs (AMD EPYC)."]}